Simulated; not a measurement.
{"formula": "Ru2ZrGa", "space_group": "P4/mmm", "property": "plasma frequency and Fermi velocity", "method": {"name": "r²SCAN", "program": "The DFT code and BoltzTraP2 26.3.1", "known_error": "In our tests on 28 metals, its plasma frequencies missed the measured ones by 13% in the median and were mostly too high, most of all in the magnets Fe and FeSn, at 1.7 and 2.6 times the measured."}, "notes": ["BoltzTraP2 interpolated the bands from 726 irreducible k-points. The sums over the Fermi surface are at 300 K, without spin–orbit coupling. The plasma frequency is Drude's, unscreened. All electrons are taken to have one mean free path λ, which isn't calculated. Correlations that make electrons heavier are left out."], "caution": "The crystal's structure or ground state is in some doubt; see the notes after the results.", "values": {"plasma_frequency_eV": 4.82, "rms_fermi_velocity_1e5_m_per_s": 5.45, "resistivity_times_mean_free_path_1e-16_ohm_m2": 12.5, "lowest_plasma_frequency_eV": 4.53, "highest_plasma_frequency_eV": 4.96, "resistivity_times_mean_free_path_along_best_axis_1e-16_ohm_m2": 11.3, "resistivity_times_mean_free_path_along_worst_axis_1e-16_ohm_m2": 13.2}, "structure": {"cell": {"a": 3.181, "c": 6.097}, "sites": [["Ru", "2g", 0, 0, 0.2675], ["Zr", "1c", 0.5, 0.5, 0], ["Ga", "1d", 0.5, 0.5, 0.5]], "relaxed_in": "r²SCAN", "starting_structure": "a calculated one from the Open Quantum Materials Database"}, "ground_state": {"method": "r²SCAN", "program": "dft", "energy_above_hull_meV_per_atom": 35, "magnetic_order": "none"}, "notes_on_the_results": {"notes": ["The plasma frequency is 4.96 eV in the ab plane and 4.53 along c, with a root mean square of 4.82. On their own k-mesh, these sums have 0.46 states per eV and atom at the Fermi level.", "The resistivity times λ is 13.2 × 10⁻¹⁶ Ω m² in the ab plane and 11.3 along c, with a harmonic mean of 12.5.", "The remaining notes are on the crystal's structure and ground state.", "Another structure of this formula, one from the Materials Project in space group Fm-3m, lies 30 meV per atom below the crystal."]}, "run_times": {"this_property": ["r²SCAN single point with band energies, 5 runs (4 atoms, 720 k-points): from 8 s (bands at 288 k-points) to 11 s (bands at 726 k-points) on 4 vCPUs, summing to 48 s.", "BoltzTraP2, band interpolation and Boltzmann transport, 3 runs (4 atoms, 5 bands): from 11 s (126 irreducible k-points) to 14 s (288 irreducible k-points) on 4 vCPUs (AMD EPYC), summing to 37 s.", "Together these used 5.7 vCPU-minutes."]}}